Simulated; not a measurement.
{"formula": "Ba4ZnPu3O12", "space_group": "P-1", "property": "relaxed structure and formation energy", "method": {"name": "r²SCAN", "program": "dft", "known_error": "On compounds of Pa to Cm in our tests, with or without rVV10, it missed over 50 measured formation enthalpies by 0.07 to 0.08 eV per atom and 147 volumes by 2.2% on average."}, "notes": ["A learned potential took the relaxation's first steps, and DFT finished it. No distortion of lower symmetry was looked for, except any that an order of spins or orbitals brings, so the crystal may be unstable against one.", "The values with spin–orbit coupling rest on a further run, with no atom moved and the spins started along c. All the others leave it out. With Pa to Cm we haven't tested the coupling's effect on the formation energy against measurement, and it can differ much between functionals and between programs.", "The hull is built from a list of measured and predicted phases of these elements, in the same method. Most of those were relaxed by a learned potential and then loosely by DFT, which in a few left the potential's cell as it was.", "In our tests the cohesive energies of Th to Cm missed by up to 1 eV per atom.", "The density takes Pu's mass number as 244.", "A label such as Ba1 counts that element's sites, in the structure's order.", "The crystal's structure is within 0.1 Å of space group C2/m.", "The formation energy is relative to bcc Ba, hcp Zn, distorted δ-Pu (not its usual form, antiferromagnetic in r²SCAN, unlike the real metal) and O₂ molecules.", "Our list of phases has no other structure of this formula, so none was compared.", "A partly filled 5f shell has several states in r²SCAN, and a calculation can end in one that is up to 0.1 eV per atom above the lowest, with another gap and another ranking of the magnetic orders. An order of the 5f electrons can distort a crystal far more here than it really does: in our tests it strained a cubic one by 3.5%.", "The moments on plutonium are the spins alone, without the orbital moment, which opposes the spin and is usually as large or larger. The real moments on plutonium, and their order, may be quite different, or they may vanish.", "Plutonium has no stable isotope, so this crystal is radioactive.", "Whether the band gap is direct is left open, since the calculated cell, of 40 atoms, is nearly 4 copies of a smaller one, whose bands it folds together. r²SCAN puts the filled 5f levels of plutonium too high and the empty ones too low, so the real gap may be much wider than r²SCAN's, as it was by 1.5 to 2 eV in our tests of three dioxides.", "With spin–orbit coupling a gap in r²SCAN is usually too narrow, so it needn't be nearer the real one than the gap without.", "r²SCAN can choose the wrong magnetic order, or give one to a crystal that really has none."], "caution": "Some of these results are doubtful; see the notes after them.", "values": {"formation_energy_eV_per_atom": -3.031, "energy_above_hull_meV_per_atom": 19, "cohesive_energy_eV_per_atom": 5.7, "band_gap_eV": 0.82, "density_g_per_cm3": 8.03, "volume_Å3_per_atom": 15.91, "magnetic_order": "antiferromagnetic", "kind_of_order_is_decided_in_this_method": false, "net_moment_μB_per_formula_unit": 0.0, "formation_energy_with_spin_orbit_eV_per_atom": -3.075, "band_gap_with_spin_orbit_eV": 0.64, "dimensions_of_bonding": 3, "is_polar": false, "nearest_neighbours_Å": {"Pu–O": 2.05, "Zn–O": 2.07, "Ba–O": 2.78}, "neighbours": {"Ba1, Ba2, Ba3 and Ba4": "12 O at 2.78 to 3.38 Å [BaO₁₂ cuboctahedron]", "Zn": "6 O (2 at 2.07, 2 at 2.29 and 2 at 2.30 Å) [ZnO₆ octahedron, uneven bonds]", "Pu1 and Pu2": "6 O at 2.05 to 2.16 Å [PuO₆ octahedron]", "Pu3": "6 O (2 at 2.20 and 4 at 2.21 Å) [PuO₆ octahedron]", "O1": "1 Pu at 2.05 Å, 1 Zn at 2.29 Å and 4 Ba (1 at 2.84, 1 at 2.85 and 2 at 3.26 Å)", "O2 and O5": "1 Zn at 2.07 to 2.30 Å, 1 Pu at 2.06 to 2.20 Å and 4 Ba at 2.88 to 3.25 Å", "O3": "2 Pu at 2.16 and 2.21 Å (179° apart) and 4 Ba (1 at 2.99, 2 at 3.01 and 1 at 3.05 Å)", "O4 and O6": "2 Pu at 2.15 to 2.21 Å (159 to 162° apart) and 4 Ba (2 at 2.78 to 2.82 and 2 at 3.29 to 3.38 Å)"}, "shortest_distances_of_other_pairs_Å": {"Ba–Zn": 3.72, "Ba–Pu": 3.72}, "lowest_mixture_of_other_formulas": [{"formula": "BaPuO3", "space_group": "Pnma", "share_of_atoms": 0.5, "formation_energy_eV_per_atom": -3.34, "structure_is_from": "the Materials Project"}, {"formula": "Ba2PuO5", "space_group": "C2/c", "share_of_atoms": 0.4, "formation_energy_eV_per_atom": -3.04, "structure_is_from": "Alexandria"}, {"formula": "ZnO", "space_group": "P6_3mc", "share_of_atoms": 0.1, "formation_energy_eV_per_atom": -1.636, "structure_is_from": "the Materials Project"}], "energy_above_that_mixture_meV_per_atom": 19}, "structure": {"cell": {"a": 7.439, "b": 7.447, "c": 7.448, "alpha": 109.47, "beta": 108.14, "gamma": 110.6}, "sites": [["Ba", "1a", 0, 0, 0], ["Ba", "1e", 0.5, 0.5, 0], ["Ba", "1f", 0.5, 0, 0.5], ["Ba", "1g", 0, 0.5, 0.5], ["Zn", "1b", 0, 0, 0.5], ["Pu", "1c", 0, 0.5, 0], ["Pu", "1d", 0.5, 0, 0], ["Pu", "1h", 0.5, 0.5, 0.5], ["O", "2i", 0.0352, 0.2999, 0.7635], ["O", "2i", 0.2438, 0.2131, 0.4727], ["O", "2i", 0.2449, 0.4953, 0.2448], ["O", "2i", 0.2531, 0.7961, 0.0493], ["O", "2i", 0.2616, 0.999, 0.7649], ["O", "2i", 0.459, 0.7131, 0.7536]], "relaxed_in": "r²SCAN", "before_relaxation": {"source": "a calculated one from the Alexandria database", "space_group": "Im-3m", "cell": {"a": 8.656}, "sites": [["Ba", "8c", 0.25, 0.25, 0.25], ["Zn", "2a", 0, 0, 0], ["Pu", "6b", 0, 0.5, 0.5], ["O", "12d", 0.25, 0, 0.5], ["O", "12e", 0.2564, 0, 0]]}}, "notes_on_the_results": {"notes": ["The crystal's relaxation began in space group Im-3m with 20 atoms in the primitive cell, and didn't keep that symmetry.", "Through its 12 O, each Ba shares faces with 6 Ba, 2 Zn and 6 Pu, and corners with 12 Ba. Through its 6 O, Zn shares faces with 8 Ba, and corners with 6 Pu. Through its 6 O, each Pu shares faces with 8 Ba, and corners with 2 Zn and 4 Pu (Pu–O–Pu 159 to 179°).", "The magnetic order is undecided, since the states that were compared may fill their orbitals differently.", "Against the structure on which the magnetic orders were first compared, the lowest one's relaxation strains the crystal by up to 1.6% and shifts atoms by up to 0.27 Å.", "The starting structure's symmetry leaves electrons in a partly filled degenerate level, so strains that split it were tried too, and led to this state.", "Spin–orbit coupling, which the search of orders leaves out, splits an f shell's levels by itself, so the real crystal may gain nothing by distorting.", "Its band edges weren't searched for again with spin–orbit coupling, so its gap with that may be too wide."]}, "run_times": {"relaxation_and_ground_state": ["The learned potential PET-OMat, first guess at the structure, which DFT may not use (20 atoms): 10 s on 4 vCPUs (AMD EPYC).", "r²SCAN single point, 10 runs (20 atoms, spin-polarised): from 34 s (3×3×3 k-mesh) to 3.4 min (4×4×4 k-mesh, light settings) on 4 vCPUs (Intel Xeon), summing to 16 min.", "r²SCAN single point, 28 runs (spin-polarised): from 21 s (40 atoms, 54 k-points, light settings) to 33 min (40 atoms, 48 k-points, light settings) on 16 vCPUs, summing to 2.1 h.", "r²SCAN single point (40 atoms, 54 k-points, spin-polarised): 11 min on 32 vCPUs (Intel Xeon).", "r²SCAN relaxation, 9 runs (spin-polarised): from 50 s (20 atoms, 5×5×5 k-mesh, 5 steps) to 40 min (40 atoms, 54 k-points, 24 steps) on 16 vCPUs, summing to 2.1 h.", "r²SCAN single point with band energies, 2 runs (40 atoms, 54 k-points, spin-polarised): 10 min (bands at 53 k-points) and 14 min (bands at 130 k-points) on 32 vCPUs (Intel Xeon).", "r²SCAN single point with band energies (40 atoms, 16 k-points, bands at 13 k-points, spin-polarised): 6.9 min on 16 vCPUs (Intel Xeon).", "r²SCAN+SOC single point with band energies (40 atoms, 16 k-points, bands at 13 k-points): 35 min on 16 vCPUs (Intel Xeon).", "Together these used 99 vCPU-hours."]}}